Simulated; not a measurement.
{"fragment": "WI", "formula": "WI", "face": "W(110)", "about": "Part of a network of reactions for the thermal atomic layer deposition of W on itself. The slab was cut from the crystal at rev-vdW-DF2's lattice (a = 3.172 Å), and is 6.7 Å thick, with its lowest 50% of atoms held. In rev-vdW-DF2's tests of this slab with Cl, CO and an adatom, a finer k-mesh than the energies' moved an energy of adsorption by up to 0.04 eV (2.1%), a wider cell (where the site was the same) by 0.010 eV (0.5%), and more held layers by 0.02 eV (0.8%), where the percentages are of those energies' mean size.", "method": "Plane-wave PAW DFT. rev-vdW-DF2 made the structures and vibrations, from starts that learned potentials proposed, and r²SCAN+rVV10, optB88-vdW and RPBE are single points on those structures. optB88-vdW is close kin to rev-vdW-DF2, so their agreement shows little, and RPBE has no dispersion, so it binds large fragments too weakly. A star marks what is adsorbed. Each fragment is alone in its cell on a clean face, where a film that grows is crowded and rough. Energies are electronic, with no zero-point energy unless they say so. The slab is W64, with its lowest 32 atoms held, in a cell of 1.14 nm² by 25 Å, with a dipole correction. Its k-mesh is 3×3 for structures and 3×3 for energies, which are extrapolated from a Gaussian smearing of 0.2 eV. Each energy had a search for lower electronic states. rev-vdW-DF2's also tested for a magnet, and the other methods have spin only where it found one. Free molecules and solids were relaxed in rev-vdW-DF2 too, in cells and meshes of their own, and each method has one cutoff for them and the slab. Atoms count as bonded within 1.22 times the sum of their covalent radii plus 0.1 Å, and hollows of different stacking aren't told apart. Wavenumbers are with the slab held still, so by the reduced mass the stretch of a bond to one of its atoms is too low, by up to about half where that atom is much the lighter.", "search": "The learned potential PET-MAD relaxed 40 starts, which were made by docking it at random sites. It then tried 16 changes to the lowest. Another learned potential relaxed 48 more starts. DFT relaxed 7 of the proposed structures.", "known_errors": ["Against 9 binding energies of H, O and small molecules on Ru, Rh and Ir, derived from measurements, the mean absolute error was 0.33 eV (29% of the mean size) in rev-vdW-DF2, 0.49 (43%) in r²SCAN+rVV10, 0.33 (29%) in optB88-vdW and 0.29 (25%) in RPBE. In rev-vdW-DF2, all of them were too strong. RPBE's error is mostly that of NH₃ and two alkanes, which it binds too weakly or not at all. In rev-vdW-DF2, 7 differences between them of over 0.2 eV (0.61 on average) were 25% off, and 100% had the right sign. So rev-vdW-DF2 missed our pass mark (0.2 eV and 25%, with differences under 50% off and 85% right in sign). Trends between faces are barely tested. No measured case had a halogen, a precursor or a large ligand, or was on Mo or a compound.", "In all 26 whole reactions that were checked against tabulated enthalpies (of metal halides, carbonyls and RuO₄), all four methods put the way from the gaseous precursor to the film too far uphill, by a mean 1.6 to 1.9 eV a molecule (47% to 57% of the mean size). Their spread doesn't show this error, and how it's shared among the steps is unknown.", "A random 75 early fragments were searched again, about three times as hard and from another seed. In rev-vdW-DF2 that found a state over 0.1 eV lower (3% of a mean formation energy) in 6 of them, by at most 0.8 eV. The larger ones among them had had about 50 to 65 starts on PET-MAD, where later ones have 112."], "first_starts_that_became_something_else_on_PET-MAD": {"W* + I*": 10}, "formation_energy_eV": {"reaction": "W(solid) + HI(g) → WI* + 0.5 H2(g)", "rev-vdW-DF2": -0.7, "r²SCAN+rVV10": -0.85, "optB88-vdW": -0.84, "RPBE": -0.6, "range": "0.25 eV, 33% of their mean size (0.15 eV without RPBE)", "signs": "agree"}, "in_rev-vdW-DF2": {"bonded": "W to 4 W", "bonds_to_the_slab_Å": {"W1–W(s)": [2.5, 2.5, 2.79, 2.8]}, "own_bonds_Å": {"W1–I2": 2.64}, "bader_charge_e": -0.21, "bader_charges_e": {"W1": 0.21, "I2": -0.42}, "work_function_eV": {"clean": 5.02, "with_it": 5.36}, "d_band_centre_of_the_bonded_atoms_when_clean_eV": 0.0, "largest_move_of_a_slab_atom_Å": 0.13, "wavenumbers_cm-1": "12 15 70 113 127 228", "structure_Å": "W1 0.00 0.00 1.86; I2 0.02 0.00 4.50; W(s) -1.78 1.26 0.11; W(s) -0.96 -1.35 -0.01; W(s) 0.96 1.36 -0.01; W(s) 1.78 -1.26 0.11"}, "doubts": ["Some of these results are doubtful; see the notes after them."], "notes_on_the_results": {"doubts": ["It has a pose 0.33 eV lower in rev-vdW-DF2 that counts as broken, though its W–I distance is only 3.58 Å, so its energy depends on where a bond is taken to end.", "In DFT 6 of its 7 starts didn't stay whole, and the lowest of those became W* + I*, so this minimum may be a high and short-lived one, whose energy is no guide to how strongly the face binds it."]}, "run_times": ["a search for a fragment's poses with the learned potential PET-MAD (66 atoms): 126 s on 16 vCPUs (Intel Xeon).", "relaxations with a learned potential, and not DFT (66 atoms): 7 s on one shared H100.", "rev-vdW-DF2 relaxation of a slab, 8 runs (64 to 66 atoms): 78 to 885 s each on 16 vCPUs (AMD EPYC, Intel Xeon).", "rev-vdW-DF2 single point on a slab, with a search for lower electronic states, 3 runs (64 to 66 atoms): 122 to 576 s each on 16 vCPUs (AMD EPYC, Intel Xeon).", "r²SCAN+rVV10 single point on a slab, with a search for lower electronic states, 2 runs (64 to 66 atoms): 116 to 151 s each on 16 vCPUs (AMD EPYC).", "optB88-vdW single point on a slab, with a search for lower electronic states, 2 runs (64 to 66 atoms): 45 to 123 s each on 16 vCPUs (AMD EPYC, Intel Xeon).", "RPBE single point on a slab, with a search for lower electronic states, 2 runs (64 to 66 atoms): 29 to 71 s each on 16 vCPUs (AMD EPYC).", "rev-vdW-DF2 force constants of an adsorbate by finite differences in the DFT code (66 atoms): 287 s on 16 vCPUs (AMD EPYC)."]}